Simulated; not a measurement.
{"material": "amorphous SiO₂/largely crystalline HfO₂ with an oxide layer of 50% B and 50% Sc", "family": "dipole layers between amorphous silica and largely crystalline hafnia", "design": {"dopant": "B", "codopant": "Sc", "share": 50}, "added_cations_1e14_per_cm2": {"B": 3.63, "Sc": 3.63}, "method": "Learned potentials made this structure. NEP89 quenched the two films, and PET-MAD relaxed them, and then, with every mass set to 25 u, melted the middle of the stack at 5000 K, held it at 3200 K for 4.5 ps, cooled it to 1400 K in 9 ps and then to 100 K, and relaxed it. r²SCAN at 500 eV (PAW, Γ point, dipole correction) then relaxed it for up to 12 steps, towards 0.12 eV/Å. Atoms tagged 0 stayed where the potentials put them, and those tagged 2 moved as one body. The undoped stacks' and crystalline oxides' values were calculated beforehand in the DFT code, with the same PAW files. A threshold shift is the vacuum step of a blank, which is the same stack with a layer of HfO₂, less this stack's.", "check_against_measurements": "This method missed its check: for six elements, differences between mean shifts were 0.32 V off, where 0.25 was allowed and predicting no change gives 0.44. That supports a large change's direction, and not its size. The other quantities are unchecked. No measured shift was compared for B. Measured with Sc alone, in other stacks: −0.05 V for a whole film of its oxide, with fixed charge taken out (Adachi et al., ECS Transactions 11(4), 157, 2007).", "limits": "There is no silicon channel, gate metal or fixed charge, and the layer was put at the interface by hand. The potentials have no explicit long-range electrostatics. PET-MAD's energies favour large dipoles more than r²SCAN's do, so it probably exaggerates differences between layers. The slab's free faces can set its gap. The melt's height is fixed by an assumed volume for each oxide, which the added thickness mostly repeats.", "note": "This is one small glass. Its step scatters from glass to glass by 0.6 to 1.2 V, depending on the layer, so only the mean of many is a prediction. A state's shares are as the DFT code divides it among the atoms, and another division would give other shares.", "zero_of_the_shifts": "The blank only adds HfO₂ to HfO₂, which should shift nothing, yet its vacuum step lies 0.26 ± 0.05 V from that of the stack with no layer, for an unknown cause. So the zero of these shifts is unsure by about that much, and those from the blank were mostly more negative than the measured ones. This layer's mean shift is negative from the blank and positive from the stack with no layer, so the calculation doesn't show which way it moves a threshold.", "threshold_shift_of_all_cells_V": {"mean": -0.208, "standard_error": 0.075, "cells": 126, "mean_from_the_stack_with_no_layer": 0.061}, "r2SCAN": {"vacuum_step_hafnia_less_silica_eV": -1.228, "slab_gap_eV": 4.497, "highest_filled_state_shares": {"Si": 0.0, "O": 0.92, "Hf": 0.01, "Sc": 0.06, "B": 0.0}, "lowest_empty_state_shares": {"Si": 0.0, "O": 0.34, "Hf": 0.25, "Sc": 0.4, "B": 0.0}, "threshold_shift_V": -0.704, "largest_force_left_eV_per_angstrom": 0.114, "dopants": {"B": {"effective_coordination_number": 2.69, "oxygen_bond_angstrom": 1.345, "share_of_its_oxygens_on_Si": 0.0, "share_of_its_oxygens_on_Hf": 0.8}, "Sc": {"effective_coordination_number": 4.58, "oxygen_bond_angstrom": 2.07, "share_of_its_oxygens_on_Si": 0.11, "share_of_its_oxygens_on_Hf": 0.84}}, "Si_O_Si_bridges": 48, "oxygens_on_one_Si": 1, "O_O_bonds": 0}, "structure_from_the_learned_potentials": {"cell_angstrom": [10.5, 10.5, 29.0], "elements": "Si O O O O Si Si O O O Si O Si O O Si Si O Si Si O O O O O O O Si O O Si O O O O O O O Si O Si Si O O Si O Si O O O O Si O O O O Si O O O Si O O Si O O Si O O Si Si Si O Hf Hf O O O O O O O O Hf O Hf O O O O O Hf O Hf O Hf O O O O O Hf Hf O O Hf Hf O O O O O Hf Hf O O O O Hf Hf O O O O Hf Hf O O O O Hf Hf O O Hf Hf O Hf Hf O O O Hf O O O Sc O O O Sc B O Sc O O O O Sc O O B B B", "tags": "00000101101101110010101010110010110000110110010101101101111000011010010022122212111111222121212112212111221211122211112212211211122222211221221111111111111111111111", "positions_angstrom": [[2.89, 8.423, 5.935], [7.888, 6.806, 6.284], [8.286, 2.009, 7.262], [9.665, 8.575, 5.787], [4.387, 8.602, 5.36], [9.146, 1.605, 12.811], [6.776, 9.222, 8.817], [4.112, 3.285, 10.004], [10.422, 4.804, 12.756], [8.072, 8.752, 7.953], [0.013, 9.435, 12.243], [0.2, 5.995, 10.44], [1.938, 3.24, 7.002], [7.32, 10.467, 9.716], [8.112, 5.952, 12.955], [9.145, 5.818, 10.014], [1.843, 8.073, 8.476], [3.144, 2.26, 6.523], [8.109, 7.374, 12.148], [1.388, 6.0, 6.477], [6.248, 2.114, 10.675], [4.971, 0.527, 5.77], [1.513, 8.856, 12.47], [1.742, 9.541, 5.578], [8.622, 4.51, 10.807], [8.966, 5.626, 8.472], [8.278, 7.07, 10.556], [8.814, 4.568, 12.419], [0.643, 9.047, 7.935], [0.4, 2.81, 6.698], [0.302, 1.14, 10.313], [2.182, 4.626, 6.24], [4.056, 8.089, 11.842], [9.31, 1.85, 14.447], [7.006, 9.18, 5.525], [5.868, 2.868, 6.214], [1.496, 6.551, 8.009], [10.315, 5.756, 6.18], [2.472, 7.875, 11.608], [5.965, 8.286, 9.905], [8.16, 8.385, 6.359], [6.766, 0.659, 11.094], [7.85, 0.739, 12.277], [10.125, 0.452, 6.308], [8.85, 5.644, 6.848], [1.892, 1.579, 10.341], [0.329, 9.528, 6.397], [2.171, 8.138, 10.034], [4.987, 1.571, 8.274], [10.025, 2.03, 11.462], [2.104, 6.388, 12.127], [9.874, 1.693, 7.279], [0.038, 10.095, 10.749], [5.518, 10.252, 11.606], [2.157, 7.042, 5.5], [6.661, 8.048, 12.441], [5.511, 8.639, 11.431], [1.888, 4.025, 11.162], [9.388, 8.297, 12.48], [5.635, 9.435, 7.69], [4.702, 1.822, 6.681], [6.578, 3.609, 8.576], [3.113, 8.473, 7.552], [1.036, 5.283, 11.646], [10.168, 0.147, 13.261], [1.97, 3.516, 8.587], [2.504, 3.071, 10.036], [10.328, 1.296, 8.764], [8.047, 4.34, 6.384], [5.483, 2.678, 9.381], [7.188, 3.207, 7.106], [5.518, 9.542, 6.077], [3.502, 2.094, 21.812], [0.002, 0.624, 23.205], [10.423, 5.285, 15.846], [6.998, 2.094, 21.817], [5.247, 4.581, 23.582], [5.253, 7.022, 23.633], [5.159, 10.06, 16.037], [5.254, 9.831, 23.578], [8.203, 1.327, 16.549], [3.274, 0.751, 17.517], [8.783, 8.636, 20.002], [3.63, 10.111, 19.432], [0.846, 9.436, 15.49], [1.914, 7.41, 18.298], [10.499, 4.622, 21.625], [10.496, 7.345, 21.82], [0.007, 9.873, 21.621], [8.752, 5.829, 19.492], [1.754, 9.828, 23.576], [3.418, 4.57, 19.451], [3.499, 4.622, 21.627], [1.724, 2.038, 18.047], [10.5, 2.096, 21.819], [8.849, 2.105, 18.259], [1.72, 3.37, 19.895], [3.5, 7.343, 21.823], [8.748, 4.581, 23.581], [10.495, 3.355, 17.933], [7.004, 7.341, 21.814], [9.7, 0.186, 15.562], [7.057, 4.549, 19.476], [1.768, 0.681, 19.587], [1.754, 1.77, 23.629], [3.503, 0.624, 23.204], [6.533, 8.775, 16.071], [8.746, 7.026, 23.64], [2.322, 2.376, 13.824], [5.455, 0.669, 19.02], [0.138, 6.01, 17.711], [3.506, 9.868, 21.622], [7.0, 5.875, 23.209], [8.748, 3.211, 22.107], [3.416, 3.271, 17.911], [5.216, 3.775, 20.003], [5.411, 7.153, 16.495], [2.093, 7.641, 16.195], [6.999, 0.626, 23.208], [8.75, 8.461, 22.105], [7.33, 8.773, 17.874], [1.748, 4.578, 23.581], [8.754, 9.834, 23.573], [5.238, 8.801, 20.034], [0.024, 4.747, 19.462], [1.749, 8.459, 22.105], [1.78, 5.879, 19.632], [1.778, 8.668, 19.982], [10.458, 0.694, 17.718], [5.248, 1.774, 23.635], [5.249, 3.213, 22.107], [5.253, 8.459, 22.106], [1.744, 7.02, 23.635], [7.0, 9.871, 21.624], [10.495, 5.874, 23.21], [6.909, 9.874, 19.548], [5.744, 2.618, 15.662], [1.751, 3.212, 22.105], [3.497, 5.873, 23.212], [0.097, 8.501, 18.11], [8.748, 1.774, 23.634], [7.001, 4.619, 21.626], [0.043, 9.99, 19.472], [8.837, 3.388, 19.984], [1.413, 1.875, 15.943], [10.481, 7.161, 15.168], [5.113, 2.061, 17.356], [7.041, 3.098, 18.092], [8.21, 3.202, 12.995], [3.198, 0.027, 14.173], [3.168, 9.692, 16.176], [1.659, 2.84, 15.038], [8.628, 0.61, 19.546], [8.897, 7.451, 18.401], [8.283, 9.362, 15.289], [1.384, 4.139, 15.161], [3.379, 8.793, 18.004], [8.675, 4.524, 15.76], [7.623, 2.895, 15.266], [6.243, 5.996, 18.378], [3.883, 6.154, 18.149], [0.925, 8.062, 15.579], [2.769, 1.17, 13.978], [5.17, 6.451, 17.643]]}, "structure_after_r2SCAN": {"cell_angstrom": [10.5, 10.5, 29.0], "elements": "Si O O O O Si Si O O O Si O Si O O Si Si O Si Si O O O O O O O Si O O Si O O O O O O O Si O Si Si O O Si O Si O O O O Si O O O O Si O O O Si O O Si O O Si O O Si Si Si O Hf Hf O O O O O O O O Hf O Hf O O O O O Hf O Hf O Hf O O O O O Hf Hf O O Hf Hf O O O O O Hf Hf O O O O Hf Hf O O O O Hf Hf O O O O Hf Hf O O Hf Hf O Hf Hf O O O Hf O O O Sc O O O Sc B O Sc O O O O Sc O O B B B", "tags": "00000101101101110010101010110010110000110110010101101101111000011010010022122212111111222121212112212111221211122211112212211211122222211221221111111111111111111111", "positions_angstrom": [[2.89, 8.423, 5.935], [7.888, 6.806, 6.284], [8.286, 2.009, 7.262], [9.665, 8.575, 5.787], [4.387, 8.602, 5.36], [9.297, 1.626, 12.778], [6.776, 9.222, 8.817], [4.144, 3.304, 9.995], [10.546, 4.856, 12.815], [8.072, 8.752, 7.953], [0.147, 9.39, 12.142], [0.26, 5.989, 10.44], [1.938, 3.24, 7.002], [7.34, 10.477, 9.695], [8.22, 5.967, 12.968], [9.203, 5.787, 10.013], [1.843, 8.073, 8.476], [3.144, 2.26, 6.523], [8.217, 7.36, 12.115], [1.388, 6.0, 6.477], [6.273, 2.107, 10.679], [4.971, 0.527, 5.77], [1.64, 8.834, 12.417], [1.742, 9.541, 5.578], [8.745, 4.49, 10.858], [8.966, 5.626, 8.472], [8.304, 7.023, 10.533], [8.926, 4.572, 12.476], [0.643, 9.047, 7.935], [0.4, 2.81, 6.698], [0.392, 1.119, 10.27], [2.182, 4.626, 6.24], [4.171, 8.066, 11.852], [9.656, 1.85, 14.381], [7.006, 9.18, 5.525], [5.868, 2.868, 6.214], [1.496, 6.551, 8.009], [10.315, 5.756, 6.18], [2.597, 7.849, 11.575], [6.019, 8.283, 9.928], [8.16, 8.385, 6.359], [6.859, 0.675, 11.096], [7.995, 0.766, 12.228], [10.125, 0.452, 6.308], [8.85, 5.644, 6.848], [1.986, 1.54, 10.271], [0.329, 9.528, 6.397], [2.261, 8.112, 10.013], [4.987, 1.571, 8.274], [10.165, 2.024, 11.424], [2.234, 6.354, 12.074], [9.874, 1.693, 7.279], [0.158, 10.061, 10.662], [5.64, 10.251, 11.652], [2.157, 7.042, 5.5], [6.789, 8.057, 12.466], [5.617, 8.646, 11.465], [1.902, 3.979, 11.154], [9.531, 8.249, 12.36], [5.635, 9.435, 7.69], [4.702, 1.822, 6.681], [6.578, 3.609, 8.576], [3.113, 8.473, 7.552], [1.123, 5.282, 11.629], [10.318, 0.099, 13.153], [1.97, 3.516, 8.587], [2.544, 3.057, 10.015], [10.328, 1.296, 8.764], [8.047, 4.34, 6.384], [5.504, 2.668, 9.384], [7.188, 3.207, 7.106], [5.518, 9.542, 6.077], [4.078, 1.816, 21.52], [0.577, 0.346, 22.914], [10.902, 5.226, 15.44], [7.573, 1.816, 21.525], [5.822, 4.304, 23.29], [5.828, 6.745, 23.341], [5.654, 9.63, 15.646], [5.829, 9.553, 23.287], [8.658, 1.054, 16.434], [3.888, 0.553, 17.273], [9.352, 8.338, 19.696], [4.209, 9.846, 19.142], [1.331, 9.384, 15.275], [2.475, 7.16, 17.97], [11.074, 4.344, 21.333], [11.072, 7.067, 21.528], [0.582, 9.595, 21.329], [9.313, 5.572, 19.145], [2.33, 9.55, 23.284], [3.974, 4.35, 19.18], [4.075, 4.345, 21.335], [2.283, 1.809, 17.788], [11.075, 1.819, 21.527], [9.435, 1.82, 18.087], [2.304, 3.125, 19.624], [4.075, 7.065, 21.531], [9.323, 4.304, 23.289], [11.039, 3.088, 17.712], [7.58, 7.063, 21.522], [10.112, 0.046, 15.331], [7.62, 4.328, 19.196], [2.347, 0.414, 19.309], [2.329, 1.492, 23.337], [4.078, 0.346, 22.912], [7.058, 8.409, 15.732], [9.321, 6.748, 23.348], [2.929, 2.315, 13.602], [6.057, 0.398, 18.754], [0.726, 5.774, 17.363], [4.081, 9.59, 21.33], [7.576, 5.597, 22.917], [9.324, 2.934, 21.816], [3.922, 3.1, 17.632], [5.782, 3.431, 19.657], [5.997, 6.761, 16.197], [2.595, 7.537, 15.853], [7.574, 0.348, 22.916], [9.325, 8.184, 21.813], [7.856, 8.46, 17.558], [2.323, 4.3, 23.289], [9.329, 9.556, 23.281], [5.807, 8.524, 19.74], [0.588, 4.513, 19.156], [2.325, 8.181, 21.813], [2.316, 5.637, 19.337], [2.351, 8.387, 19.686], [11.014, 0.488, 17.491], [5.823, 1.497, 23.343], [5.824, 2.936, 21.815], [5.828, 8.182, 21.814], [2.319, 6.742, 23.343], [7.576, 9.593, 21.332], [11.071, 5.596, 22.919], [7.487, 9.56, 19.243], [6.168, 2.409, 15.55], [2.326, 2.934, 21.813], [4.072, 5.595, 22.92], [0.663, 8.277, 17.806], [9.323, 1.496, 23.342], [7.576, 4.341, 21.334], [0.628, 9.719, 19.198], [9.371, 3.136, 19.724], [1.995, 1.769, 15.697], [10.936, 7.141, 14.906], [5.617, 1.921, 17.277], [7.703, 2.985, 17.709], [8.373, 3.18, 13.019], [3.684, -0.076, 13.922], [3.686, 9.509, 15.882], [2.22, 2.748, 14.801], [9.202, 0.316, 19.341], [9.476, 7.207, 18.054], [8.791, 9.147, 15.054], [1.879, 4.031, 14.886], [3.926, 8.566, 17.697], [9.122, 4.575, 15.552], [8.033, 2.838, 15.398], [6.673, 5.752, 18.227], [4.363, 5.929, 17.833], [1.406, 8.013, 15.311], [3.33, 1.092, 13.752], [5.676, 6.178, 17.377]]}, "run_times": ["melt and quench of 2 cells with the learned potential PET-MAD, 64 runs (164 atoms): 2,344 to 6,112 s each on 4 vCPUs (AMD EPYC, Intel Xeon).", "r²SCAN relaxation, 128 runs (164 atoms): 100 to 1,274 s each on 16 vCPUs (AMD EPYC, Intel Xeon).", "HSE06 single point, 4 runs (164 atoms): 484 to 896 s each on 16 vCPUs (AMD EPYC, Intel Xeon)."]}